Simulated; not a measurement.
{"formula": "TaCo3", "space_group": "R-3m", "property": "Bader charges", "method": {"name": "r²SCAN, with Bader's analysis of the density", "program": "our DFT code", "known_error": "In our tests on over 100 crystals, our DFT code's and VASP's mean charges of an element differed by 0.01 e in the median, and by about 0.3 e at most, in perchlorates, where our DFT code's match a calculation with all the electrons."}, "notes": ["A Bader charge is not an oxidation state: in a salt it's usually smaller, and in an alloy it also counts how the atoms share the space.", "Our own script averages the atoms' charges, and gives any maximum of the density on a bond between two like atoms of a non-metal or metalloid to those atoms.", "Electrons between the atoms, as in an electride, count as an atom's unless the density has a maximum there.", "The values leave out spin–orbit coupling.", "The remaining notes are on the crystal's structure and ground state.", "r²SCAN puts the magnetic metals Cr, Fe and Co too low in energy beside many of their compounds, so one that has been made can seem unstable, most of all where that element is among its competing phases.", "r²SCAN can give a metal moments that are too large, or that the real one lacks, and can choose the wrong order."], "structure": {"cell": {"a": 5.13, "c": 18.709}, "sites": [["Ta", "3a", 0, 0, 0], ["Ta", "6c", 0, 0, 0.218], ["Co", "9e", 0.5, 0, 0], ["Co", "18h", 0.1753, 0.8247, 0.1102]], "relaxed_in": "r²SCAN", "starting_structure": "a measured one from the Crystallography Open Database"}, "values": {"mean_charges_e": {"Ta": 1.28, "Co": -0.43}, "mean_basin_volumes_Å3": {"Ta": 12.4, "Co": 11.7}}, "ground_state": {"method": "r²SCAN", "program": "our DFT code", "energy_above_hull_meV_per_atom": 21, "magnetic_order": "ferromagnetic"}, "run_times": {"this_property": ["Our DFT code, r²SCAN single point with Bader charges (12 atoms, 784 k-points, spin-polarised): 36 s on 16 vCPUs (AMD EPYC)."]}}